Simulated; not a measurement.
{"formula": "C24H30O18P6Tb2", "space_group": "P-1", "property": "orbital make-up of the electronic states", "method": {"name": "r²SCAN+rVV10, with Löwdin's projections of the states", "program": "our DFT code", "known_error": "In our tests on 61 crystals, our DFT code and VASP agreed within 0.05 eV on a centre and 1 point on a share nine times in ten, but another choice of orbitals often changes a share by 10 to 60% of itself, and typically moves a centre by 0.1 eV, or by 0.3 for an early metal's d and 0.7 for a metal's p."}, "notes": ["Our DFT code projects the states on free atoms' orbitals, made orthogonal by Löwdin's method, and our own script averages over energy, so counts and shares are approximate.", "A shell's centre is the mean energy of the middle 80% of its filled states, over all its element's atoms, and its marks are the means around their 10% and 90% points. Its count includes its share of the bonds, so a formally empty shell has one too.", "What a shell has below the lowest energy that is counted, as in the 2s bands of N, O and F, is left out, so its count can be short.", "Energies are from the valence-band top, and states are counted down to −12 eV. A shell may have gaps between its marks, so its centre is a mean and needn't be a level. Weight in a distant band can pull a mark far out, and the centre too.", "The shares of the highest filled and the lowest empty state are means over any states that are degenerate with them. Those within 0.3 eV can differ, since a flatter band nearby can outweigh that state.", "The rest of the states lies in shells that aren't named, such as most elements' outer s, or in no orbital, as between the atoms. Most metals' empty p shells aren't projected on, so their neighbours' counts and shares take in part of that weight.", "The d shell of Tb is wide enough to take in part of the neighbours' states, so its weight in the filled states can be too high.", "The remaining notes are on the crystal's structure and ground state.", "Tb is calculated as trivalent, with its 4f electrons held in the core, so their moment and levels are left out. Its PAW file is pslibrary's, regenerated with an added f projector that was set by agreement with VASP.", "Tb's filled 4f level can really lie above the anions' bands, and narrow the gap greatly.", "The gap in r²SCAN+rVV10 is usually too narrow, unless a real 4f level lies inside it."], "structure": {"cell": {"a": 8.929, "b": 9.316, "c": 12.034, "alpha": 67.91, "beta": 70.1, "gamma": 64.64}, "sites": [["Tb", "2i", 0.1579, 0.2023, 0.0065], ["H", "2i", 0.0388, 0.7465, 0.4985], ["H", "2i", 0.1025, 0.938, 0.7797], ["H", "2i", 0.0911, 0.867, 0.6057], ["H", "2i", 0.125, 0.3968, 0.3148], ["H", "2i", 0.173, 0.5416, 0.6938], ["H", "2i", 0.184, 0.0818, 0.4346], ["H", "2i", 0.2455, 0.7391, 0.3082], ["H", "2i", 0.2944, 0.5904, 0.2314], ["H", "2i", 0.3033, 0.2508, 0.6022], ["H", "2i", 0.3299, 0.8377, 0.9969], ["H", "2i", 0.3861, 0.4294, 0.7037], ["H", "2i", 0.3688, 0.9552, 0.7023], ["H", "2i", 0.416, 0.658, 0.894], ["H", "2i", 0.3967, 0.4687, 0.4359], ["H", "2i", 0.4206, 0.1854, 0.3166], ["C", "2i", 0.0208, 0.6382, 0.4996], ["C", "2i", 0.0708, 0.4424, 0.396], ["C", "2i", 0.0933, 0.5825, 0.3942], ["C", "2i", 0.1907, 0.674, 0.2826], ["C", "2i", 0.2236, 0.8391, 0.5587], ["C", "2i", 0.2873, 0.5509, 0.7009], ["C", "2i", 0.2754, 0.9606, 0.4633], ["C", "2i", 0.3409, 0.6826, 0.5964], ["C", "2i", 0.4455, 0.9306, 0.4045], ["C", "2i", 0.4366, 0.2254, 0.5578], ["C", "2i", 0.4997, 0.9366, 0.6975], ["C", "2i", 0.4891, 0.3476, 0.4634], ["P", "2i", 0.0584, 0.8275, 0.1776], ["P", "2i", 0.242, 0.5837, 0.8484], ["P", "2i", 0.4888, 0.0666, 0.1552], ["O", "2i", 0.0112, 0.2577, 0.8669], ["O", "2i", 0.0888, 0.0572, 0.7439], ["O", "2i", 0.1027, 0.751, 0.8552], ["O", "2i", 0.1588, 0.931, 0.0753], ["O", "2i", 0.1907, 0.4438, 0.9458], ["O", "2i", 0.3051, 0.1177, 0.1522], ["O", "2i", 0.3946, 0.0935, 0.8773], ["O", "2i", 0.4154, 0.5796, 0.8567], ["O", "2i", 0.4388, 0.7909, 0.9396]], "relaxed_in": "r²SCAN+rVV10", "starting_structure": "a measured one from the Crystallography Open Database"}, "values": {"filled_shells": {"Tb 5d": {"electrons_per_atom": 1.1, "centre_eV": -4.33, "lower_mark_eV": -7.4, "upper_mark_eV": -2.1}, "H 1s": {"electrons_per_atom": 0.6, "centre_eV": -5.74, "lower_mark_eV": -9.9, "upper_mark_eV": -2.7}, "C 2p": {"electrons_per_atom": 3.0, "centre_eV": -4.46, "lower_mark_eV": -8.8, "upper_mark_eV": -0.8}, "P 3p": {"electrons_per_atom": 1.3, "centre_eV": -6.0, "lower_mark_eV": -9.1, "upper_mark_eV": -3.5}, "O 2p": {"electrons_per_atom": 5.0, "centre_eV": -3.79, "lower_mark_eV": -7.8, "upper_mark_eV": -1.8}}, "shares_within_0.3_eV_of_the_valence_band_top_percent": {"C 2p": 86, "O 2p": 6, "H 1s": 3, "P 3p": 2, "the rest": 3}, "shares_within_0.3_eV_of_the_conduction_band_bottom_percent": {"C 2p": 85, "H 1s": 4, "P 3p": 1, "O 2p": 1, "the rest": 9}, "shares_of_the_highest_filled_state_percent": {"C 2p": 86, "O 2p": 6, "H 1s": 3, "P 3p": 2, "the rest": 3}, "shares_of_the_lowest_empty_state_percent": {"C 2p": 82, "H 1s": 5, "P 3p": 1, "O 2p": 1, "the rest": 10}}, "ground_state": {"method": "r²SCAN+rVV10", "program": "our DFT code", "energy_above_hull_meV_per_atom": 87, "magnetic_order_without_4f_moments": "none"}, "run_times": {"this_property": ["Our DFT code, r²SCAN+rVV10 single point with density of states (80 atoms, 36 k-points, 245-point k-mesh for the density of states): 5.2 min on 16 vCPUs (AMD EPYC)."]}}